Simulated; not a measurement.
{"formula": "SnO2", "space_group": "P4_2/mnm", "property": "point defect", "of": {"defect": "Cl on O's site"}, "method": {"name": "HSE06 supercell at one k-point, with the atoms relaxed from where r²SCAN left them after a search in PBEsol, and corrected for its size, with r²SCAN's changes of energy in a larger supercell of 144 atoms", "program": "VASP 6.6.1, with our DFT code for the band gap and the permittivities, and pydefect 0.10.1 for the correction", "known_error": "Twenty donors' levels were 0.13 eV from measured ones on average, but the eight deeper than 0.1 eV were 0.3 off and the worst 1.2; those tests had no larger supercell and no relaxation in the hybrid."}, "notes": ["Charges from +1 to −1 were calculated, in a supercell of 72 atoms whose images lie 9.5 Å apart. There, at one mean-value k-point, away from Γ, VASP relaxed eight defect structures with PBEsol, and then, with r²SCAN, the best at each charge that the defect held. A relaxation stops, often at its first step in the second functional, once it is predicted to gain under 4 meV more in the first or 8 meV in the second, and that gain is counted. One that runs out of steps may have up to 50 meV left. The size correction (after Kumagai and Oba) uses a static permittivity of 9.6 to 11.9 by axis.", "A DX centre isn't ruled out, since the search has missed that deep state of charge −1 in other such donors. Only the nearest neighbours are listed, so longer bonds may be left out.", "The remaining notes are on the crystal's structure and ground state.", "The gap of an oxide of Zn, Cd, In or tetravalent Sn in r²SCAN is often half the real one."], "caution": "Some of these results are doubtful; see the notes after them.", "structure": {"cell": {"a": 4.76, "c": 3.201}, "sites": [["Sn", "2a", 0, 0, 0], ["O", "4f", 0.3059, 0.3059, 0]], "relaxed_in": "r²SCAN", "starting_structure": "a measured one from the Crystallography Open Database"}, "values": {"host_band_gap_eV": 2.84, "stable_charges": [1, 0], "transition_levels": [{"charges": "+1/0", "above_valence_band_eV": 2.81, "below_conduction_band_eV": 0.03, "kind": "shallow donor"}]}, "measured": ["Measured on SnO2 (rutile, P42/mnm): defect level below the conduction band 0.12 eV (for Cl, donor)."], "ground_state": {"method": "r²SCAN", "program": "our DFT code", "energy_above_hull_meV_per_atom": 0, "magnetic_order": "none"}, "notes_on_the_results": {"notes": ["VASP then relaxed the perfect cell and two of the defect's structures in HSE06, on the same lattice. The perfect cell's atoms hardly moved. The valence-band top is the perfect cell's highest level, moved by r²SCAN's step from its k-point to the true top, and the gap of 2.8 eV is HSE06's by our DFT code. These values leave out spin–orbit coupling, which hardly changes the ground state's gap.", "With r²SCAN, VASP also relaxed the states that are stable or nearly so in a larger supercell, of 144 atoms whose images lie 13.5 Å apart, and corrected them likewise. That changed their energies by −0.05 eV at +1. HSE06 wasn't run in that cell, and its energies at those charges are given the same changes.", "As the Fermi level rises through the gap, the defect's charge goes from +1 to 0. (+1/0) is shallow: no deeper state of its electron was found, and a hydrogen-like model with a calculated band mass of 0.22 free-electron masses binds it by roughly 0.025 eV. No negative state was found to be stable in the gap.", "Counting from the valence-band top, the study from r²SCAN's energies, in the same gap, has (+1/0) shallow, about 0.025 eV from the conduction-band bottom by a hydrogen-like model.", "At a charge of +1, it has 3 Sn at 2.35 to 2.39 Å and 1 O at 2.73 Å, where O had 3 Sn at 2.06 Å and 1 O at 2.61 Å.", "In HSE06 some of the charge is in a band at a charge of 0, so that state is left out.", "The defect's own relaxation in HSE06 gained 0.02 eV at +1.", "These further numbers aren't settled. A state at a charge of 0 isn't counted, since some of the charge is in a band. If it is counted, then by HSE06's own states, at +1 and 0, (+1/0) lies 0.74 eV inside the conduction band. The energy of so spread an electron depends on the cell. At its one k-point, the perfect crystal's lowest empty level lies 1.02 eV above the conduction-band bottom, and the electron gains up to 0.15 eV by exchange with itself.", "A shallow level's depth isn't the hybrid's own, since the model takes its mass and permittivity from the study in r²SCAN. HSE06 often makes so wide a gap too narrow, by a few tenths of an eV or, in the widest, by over 2 eV, so levels may lie further from one edge or both than is given, and one just inside the true gap may be missed."]}, "run_times": {"this_property": ["Our DFT code, r²SCAN single point (6 atoms, 175 k-points): 2 s on 4 vCPUs (AMD EPYC).", "Our DFT code, HSE06 single point (6 atoms, 175 k-points): 9 s on 16 vCPUs (AMD EPYC).", "Our DFT code, r²SCAN single point with band energies (6 atoms, 250 k-points, bands at 4 k-points): 5 s on 4 vCPUs (AMD EPYC).", "Our DFT code, r²SCAN DFPT Γ-point phonons, permittivity and Born charges with their ground state (6 atoms, 192 k-points, further k-points of its own for the field's response): 4 s on one H100 GPU.", "pydefect, finite-size charge corrections, 9 runs: 2 to 3 s each on 4 vCPUs (AMD EPYC), summing to 22 s.", "Its runs, timed or not, include those on the perfect crystal, and the semilocal search for the defect's structures."]}}